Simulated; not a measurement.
{"formula": "TiAs2O7", "space_group": "C2/c", "property": "point defect", "of": {"defect": "interstitial As"}, "method": {"name": "DD-RSH-CAM supercell at one k-point, with the atoms held where r²SCAN left them after a search in PBEsol, and corrected for its size", "program": "VASP 6.6.1, with our DFT code for the band gap and the permittivities, and pydefect 0.10.1 for the correction", "known_error": "This sort of defect wasn't checked systematically, but donors' levels deeper than 0.1 eV were 0.4 eV from measured ones on average, and anion vacancies' 0.2 eV."}, "notes": ["Charges from +5 to +1 were calculated, in a supercell of 80 atoms whose images lie 10.3 Å apart. There, at one mean-value k-point, away from Γ, VASP relaxed 19 defect structures with PBEsol, and then, with r²SCAN, the best at each charge that the defect held. A relaxation stops, often at its first step in the second functional, once it is predicted to gain under 4 meV more in the first or 8 meV in the second, and that gain is counted. One that runs out of steps may have up to 50 meV left. The size correction (after Kumagai and Oba) uses a static permittivity of 14 to 21 by axis.", "Only its likeliest places were calculated, so a lower one may have been missed. Only the nearest neighbours are listed, so longer bonds may be left out.", "The remaining notes are on the crystal's structure and ground state.", "In a wide-gap oxide of Ti, V, Nb, Ta, Mo or W, the gap in r²SCAN is typically 0 to 15% below the measured edge of absorption, by our tests."], "caution": "Some of these results are doubtful; see the notes after them.", "structure": {"cell": {"a": 6.903, "b": 7.973, "c": 9.459, "beta": 103.96}, "sites": [["Ti", "4a", 0, 0, 0], ["As", "8f", 0.1945, 0.3664, 0.1988], ["O", "4e", 0, 0.4716, 0.25], ["O", "8f", 0.1059, 0.1817, 0.13], ["O", "8f", 0.1296, 0.1607, 0.6466], ["O", "8f", 0.2408, 0.0086, 0.9228]], "relaxed_in": "r²SCAN", "starting_structure": "a measured one from the Crystallography Open Database"}, "values": {"host_band_gap_eV": 6.44, "stable_charges": null, "transition_levels": [{"charges": "+5/+3", "above_valence_band_eV": 2.3, "below_conduction_band_eV": 4.14}, {"charges": "+3/+1", "above_valence_band_eV": 4.41, "below_conduction_band_eV": 2.04}, {"charges": "+1/0", "above_valence_band_eV": null, "below_conduction_band_eV": null}]}, "ground_state": {"method": "r²SCAN", "program": "our DFT code", "energy_above_hull_meV_per_atom": 0, "magnetic_order": "none"}, "notes_on_the_results": {"notes": ["VASP then ran DD-RSH-CAM on five of the defect's structures and on the perfect cell, with the atoms held. Those are the states that were stable in r²SCAN or might become so, and the hybrid hasn't tested any other charge. The valence-band top is the perfect cell's highest level, moved by r²SCAN's step from its k-point to the true top, and the gap of 6.4 eV is DD-RSH-CAM's by our DFT code. DD-RSH-CAM's share of exact exchange falls from 100% at short range to 25% at long range, which is the inverse of the crystal's electronic permittivity, and is half way between at 0.4 Å. Where a band edge is made of d levels whose shell isn't full, DD-RSH-CAM's gap can be far too wide: by 1 to 3 eV in the monoxides from MnO to NiO (Liu et al., 2020, J. Phys.: Condens. Matter 32, 015502). In our tests it is 0.7 eV too wide in TiO₂, whose shell is empty, and in LiCoO₂, whose cobalt has no moment, it is 6.5 eV where HSE06 gives 4.2.", "The study in r²SCAN has these doubts. No charge more negative than +1 was calculated. The defect may rearrange again to take more carriers, so which of those are stable isn't known. The hybrid ran only on its structures, so a level beside a charge of 0 isn't settled here either.", "As the Fermi level rises through the gap, the defect's charge seems to go from +5 to +3, then +1, then 0. (+5/+3) lies 2.30 eV above the valence-band top and 4.14 eV below the conduction-band bottom. It takes more than one electron at once (negative U), and there the charge +4 lies 1.46 eV higher. (+3/+1) lies 4.41 eV above the valence-band top and 2.04 eV below the conduction-band bottom. It takes more than one electron at once (negative U), and there the charge +2 lies 0.58 eV higher. (+1/0) isn't settled: at a charge of 0, its electron might trap itself in so polar a crystal, and no distortion that would trap it was calculated. It isn't known whether the defect can turn negative.", "Counting from the valence-band top, the study from r²SCAN's energies, in HSE06's gap of 4.6 eV, has (+5/+3) at 1.41 eV; (+3/+1) at 2.87 eV; (+1/0) not settled. That puts (+5/+3) 3.17 eV and (+3/+1) 1.71 eV below HSE06's conduction-band bottom. Not all of that study's levels are settled.", "At a charge of +3, it has 3 O at 1.88 to 1.92 Å. At a charge of +1, it has 3 O at 1.70 to 2.03 Å, and one O atom has moved 1.0 Å away from it. At a charge of +5, it has 6 O at 1.80 to 1.93 Å, and 2 O atoms have moved 0.8 Å towards it.", "At a charge of +1, DD-RSH-CAM leaves a force of 1.5 eV/Å, net of any in the perfect cell, on an atom, so that state might gain up to some tenths of an eV by relaxing.", "At a charge of +5 the correction for the cell's size is 3.4 eV. It takes the charge as a point, and hasn't been tested here at so high a charge, so what rests on that state is less sure than usual.", "Another form of this crystal is 5 meV per atom lower, so this one may be unstable to a distortion that this supercell can't hold."]}, "run_times": {"this_property": ["Our DFT code, r²SCAN DFPT permittivity and Born charges with their ground state (20 atoms, 45 k-points, further k-points of its own for the field's response): 29 s on 16 vCPUs (AMD EPYC).", "Our DFT code, RPA@r²SCAN dielectric matrix at one q-point with its ground state (20 atoms, 3 k-points, 1,054 empty bands, 150 eV screening cutoff): 28 s on 16 vCPUs (AMD EPYC).", "Our DFT code, DD-RSH-CAM single point (20 atoms, 30 k-points): 60 s on 16 vCPUs (AMD EPYC).", "Our DFT code, DD-RSH-CAM's screened stand-in single point with band energies (20 atoms, 30 k-points, bands at 3 k-points): 96 s on 16 vCPUs (AMD EPYC).", "Our DFT code, r²SCAN single point (20 atoms, 45 k-points): 10 s on 4 vCPUs (AMD EPYC).", "Our DFT code, HSE06 single point with band energies (20 atoms, 30 k-points, bands at 3 k-points): 74 s on 16 vCPUs (AMD EPYC).", "Our DFT code, r²SCAN single point with band energies (20 atoms, 75 k-points, bands at 4 k-points): 29 s on 4 vCPUs (AMD EPYC).", "Our DFT code, r²SCAN DFPT Γ-point phonons, permittivity and Born charges with their ground state (20 atoms, 45 k-points, further k-points of its own for the field's response): 58 s on 16 vCPUs (AMD EPYC).", "pydefect, finite-size charge corrections, 29 runs: 2 to 3 s each on 4 vCPUs (AMD EPYC), summing to 73 s.", "Its runs, timed or not, include those on the perfect crystal, and the semilocal search for the defect's structures."]}}